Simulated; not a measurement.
{"formula": "RbMnF4", "space_group": "P2_1/c", "property": "orbital make-up of the electronic states", "method": {"name": "r²SCAN+U (U = 1.7 eV on Mn), with Löwdin's projections of the states", "program": "our DFT code", "known_error": "In our tests on eleven compounds of Cr to Ni, VASP's U, which acts on other orbitals than our DFT code's, gave the d states 1 to 9 points more of the valence edge, in one made the lowest empty state another band's, and moved the d states' centre up by up to 0.4 eV and the anion's p down by up to 0.6 in the five where those were compared, while another choice of orbitals often changes a share by 10 to 60% of itself."}, "notes": ["Our DFT code projects the states on free atoms' orbitals, made orthogonal by Löwdin's method, and our own script averages over energy, so counts and shares are approximate.", "A shell's centre is the mean energy of the middle 80% of its filled states, over all its element's atoms, and its marks are the means around their 10% and 90% points. Its count includes its share of the bonds, so a formally empty shell has one too.", "What a shell has below the lowest energy that is counted, as in the 2s bands of N, O and F, is left out, so its count can be short.", "Energies are from the valence-band top, and states are counted down to −12 eV, or −17 for Rb 4p. A shell may have gaps between its marks, so its centre is a mean and needn't be a level. Weight in a distant band can pull a mark far out, and the centre too.", "The U lowers the filled states of the shell that it acts on and raises the empty ones, so these figures depend on its size.", "The shares of the highest filled and the lowest empty state are means over any states that are degenerate with them. Those within 0.3 eV can differ, since a flatter band nearby can outweigh that state.", "The rest of the states lies in shells that aren't named, such as most elements' outer s, or in no orbital, as between the atoms. Most metals' empty p shells aren't projected on, so their neighbours' counts and shares take in part of that weight.", "These states are calculated without spin–orbit coupling, which would split Rb 4p.", "The remaining notes are on the crystal's structure and ground state.", "In our tests on five chlorides and bromides, the gap in r²SCAN with a U was up to 1.5 eV too narrow. We have tested no fluoride, whose gap may be several eV too narrow.", "r²SCAN+U can choose the wrong magnetic order, or give one to a crystal that really has none."], "caution": "The crystal's structure or ground state is in some doubt; see the notes after the results.", "structure": {"cell": {"a": 6.018, "b": 7.799, "c": 7.845, "beta": 90.85}, "sites": [["Rb", "4e", 0.4819, 0.2051, 0.247], ["Mn", "2a", 0, 0, 0], ["Mn", "2c", 0, 0, 0.5], ["F", "4e", 0.08, 0.515, 0.2329], ["F", "4e", 0.0997, 0.2305, 0.0014], ["F", "4e", 0.2857, 0.5533, 0.9473], ["F", "4e", 0.2848, 0.5668, 0.5461]], "relaxed_in": "r²SCAN+U (U = 1.7 eV on Mn)", "starting_structure": "a measured one from the Crystallography Open Database"}, "values": {"filled_shells": {"Rb 4p": {"electrons_per_atom": 6.0, "centre_eV": -8.58, "lower_mark_eV": -8.8, "upper_mark_eV": -8.1}, "Mn 3d": {"electrons_per_atom": 4.8, "centre_eV": -3.58, "lower_mark_eV": -5.8, "upper_mark_eV": -1.1}, "F 2p": {"electrons_per_atom": 5.7, "centre_eV": -3.59, "lower_mark_eV": -5.4, "upper_mark_eV": -2.2}}, "shares_within_0.3_eV_of_the_valence_band_top_percent": {"Mn 3d": 55, "F 2p": 41, "the rest": 4}, "shares_within_0.3_eV_of_the_conduction_band_bottom_percent": {"Mn 3d": 62, "F 2p": 33, "the rest": 4}, "shares_of_the_highest_filled_state_percent": {"Mn 3d": 55, "F 2p": 39, "the rest": 6}, "shares_of_the_lowest_empty_state_percent": {"Mn 3d": 64, "F 2p": 32, "the rest": 5}, "other_spins_edge_below_the_valence_band_top_eV": 2.31, "other_spins_edge_above_the_conduction_band_bottom_eV": 1.78, "top_and_bottom_have_opposite_spins": false}, "ground_state": {"method": "r²SCAN+U", "program": "our DFT code", "energy_above_hull_meV_per_atom": 0, "magnetic_order": "ferromagnetic", "kind_of_order_is_decided_in_this_method": false}, "notes_on_the_results": {"notes": ["The highest energy at which Rb 4p holds most of the states is −8.29 eV, and the next band begins 1.85 eV above that.", "The remaining notes are on the crystal's structure and ground state.", "The magnetic order is undecided, since the lowest states are too close to rank with confidence.", "The electrons with a U may settle in several states, and this is the lowest that a search found in this cell."]}, "run_times": {"this_property": ["Our DFT code, r²SCAN+U single point with density of states (24 atoms, 4×4×4 k-mesh, 441-point k-mesh for the density of states, spin-polarised): 2.2 min on 16 vCPUs (AMD EPYC)."]}}